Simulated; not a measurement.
{"property": "XPS core-level shifts at a defect", "host": "cubic BN", "formula": "BN", "space_group": "F-43m", "defect": "Mg on a site of B", "symbol": "Mg_B(-1)", "charge": -1, "series": ["Core-level shifts of the host's atoms around a guest on a site of B in cubic BN"], "method": "Every value is calculated by DFT, and not measured, in the plane-wave PAW program VASP 6.6.1. The cell has 216 sites, on a lattice from r²SCAN in our DFT code, with one mean-value k-point, a cutoff of 410 eV and the PAW files B_GW, Mg_GW and N. The start is the lowest state of this charge in an earlier search of many sites, shapes and spins, in r²SCAN and HSE06. Its relaxation is in the meta-GGA r²SCAN, as a closed shell. That state's bonds, charges and core levels are used to choose at most three atoms, within 5.5 Å of the defect. On that structure, r²SCAN, the screened hybrid HSE06 and the GGA PBEsol give each one's binding energy as the difference of two total energies (ΔSCF), without and with a whole core hole. Its electron leaves the cell, the valence electrons relax, and the atoms and the other core electrons are held. The hole has no spin, and there is no spin–orbit coupling. Such an energy holds a constant of the PAW file, so only its shift is given, from a reference in the same supercell. Our own code aligns each cell with the perfect one by its far atoms' core levels, and takes out the potential of a charged defect's images, as Kumagai and Oba's point charges (Phys. Rev. B 89, 195205) in the crystal's calculated static permittivity. Bader charges are from critic2, with the smooth valence density summed in the whole density's basins, so they can differ from all-electron ones. The warm-ups start from neutral atoms' density, which in a charged cell draws a harmless warning from VASP's mixer (BRMIX).", "definitions": "A positive shift is to a higher binding energy. It's that between two peaks of one sample, with one Fermi level, in the limit of few defects. A defect that moves the Fermi level also moves all the peaks together, which isn't counted. A charged defect's own potential is counted, with no screening by free carriers or by a nearby defect of the other sign. The initial-state part is from the Kohn–Sham core level in the ground state, and the screening part is the rest, which is negative where the electrons screen the hole better than at the reference. The final state is the one that an SCF with a closed shell reached, and there are no satellites, widths or intensities. Few atoms lie beside a dilute defect, so a shift doesn't show that its peak could be seen. A small v is a vacancy.", "lab_check": "This method missed its lab check, whose mark was a mean miss of 25%. On 36 shifts of a host's atom with one or two known bonds changed, r²SCAN's mean miss was 0.63 eV, or 56% of the measured shifts' mean size (59% in HSE06 and 52% in PBEsol). Of the 34 that were measured at 0.3 eV or more, it gave 33 the right sign and 1 almost no shift, but it gave the smaller shift of Si–H in silicon the wrong sign. All are lines of O, C, Si, Ge or As, so no metal's line was checked, and none was measured at a lone defect in a bulk crystal. They are of the same bond at a surface, at an interface or in a film, where its strain, screening and charge differ. Our shift was too large in 13 of the 14 where our defect was charged (mostly O–H), and too small in 15 of the 22 where it was neutral. On 6 shifts between two forms of a guest, mostly in heavily doped or implanted samples, r²SCAN's mean miss was 2.55 eV (89%), with every sign right. Most of that miss is from two shifts in SiO₂ between forms of opposite charge, which it made about 2.5 times too large.", "known_error": "In our tests in r²SCAN, a cell about twice as large moved 35 shifts at 16 charged defects by a mean 0.02 eV (1.5% of their mean size) and at most 0.08, and 12 shifts at 6 neutral ones by a mean 0.04 eV (6%) and at most 0.15, at a deep defect in silicon. A cutoff of 600 eV with harder PAW files for the light elements moved 20 shifts by a mean 0.01 eV (0.7%). Like atoms' core levels in the perfect cells differ by up to 0.04 eV, and mostly by under 0.01, so a shift of under 0.1 eV means little. Searching 61 defects again, with three times the random moves, found a lower state at 7 of their 183 stable charges (4%).", "notes": ["Mg's own line isn't given, as this defect is the reference for Mg's other forms in this crystal.", "In our test on one pair of gas molecules, the frozen core of this PAW file for B made the B 1s shift 7% larger than all-electron ΔSCF's in PySCF."], "lines": [{"line": "N 1s", "atom": "N2", "which": "the N whose bonds the defect changes most, or one of several such, which is on or near a site of its own, 1.8 Å from the nearest part of the defect", "neighbours_in_r²SCAN": "3 B at 1.50 Å and 1 Mg at 1.82 Å", "Bader_charge_in_r²SCAN_e": -2.24, "against": "the line of N in the perfect crystal", "shift_eV": {"r²SCAN": -2.02, "HSE06": -2.09, "PBEsol": -2.03}, "agreement_between_methods": "The three methods agree on the sign. They span 0.07 eV, or 3% of their mean size.", "parts_in_r²SCAN_eV": {"initial_state": -2.28, "screening": 0.26}, "alignment_and_images_included_in_r²SCAN_eV": -0.47, "reference_sites_in_r²SCAN": [{"neighbours": "4 B at 1.56 Å", "Bader_charge_e": -2.19}]}, {"line": "B 1s", "atom": "B13", "which": "of the B at and around the defect, the one with the largest initial-state shift, which is on or near a site of its own, 2.6 Å from the nearest part of the defect", "neighbours_in_r²SCAN": "4 N at 1.50 to 1.59 Å", "Bader_charge_in_r²SCAN_e": 2.2, "against": "the line of B in the perfect crystal", "shift_eV": {"r²SCAN": -0.73, "HSE06": -0.73, "PBEsol": -0.73}, "agreement_between_methods": "The three methods agree on the sign. They span 0.00 eV, or 0% of their mean size.", "parts_in_r²SCAN_eV": {"initial_state": -0.75, "screening": 0.02}, "alignment_and_images_included_in_r²SCAN_eV": -0.46, "reference_sites_in_r²SCAN": [{"neighbours": "4 N at 1.56 Å", "Bader_charge_e": 2.19}]}], "structure_in_r²SCAN": {"shape": "One Mg lies on a 4-fold site of B, with 4 N at 1.82 Å.", "largest_force_eV_per_Å": 0.02, "triplet_above_the_closed_shell_at_this_structure_and_k_point_eV": 5.39, "nearest_and_most_shifted_atoms": {"columns": "atom, x, y and z (Å from the defect's middle), Bader charge (e), and initial-state shift (eV; B 1s and N 1s) from its own site in the perfect crystal, or for one of the defect's own atoms from its reference", "rows": ["Mg1 0.000 0.000 0.000 +1.55 –", "N2 -1.052 1.052 -1.052 -2.24 -2.28", "N3 1.052 -1.052 -1.051 -2.24 -2.28", "N4 1.052 1.051 1.052 -2.24 -2.28", "N5 -1.052 -1.052 1.052 -2.24 -2.28", "B6 1.831 1.830 0.038 +2.20 -0.75", "B7 -0.037 1.830 -1.831 +2.20 -0.75", "B8 1.831 -0.038 -1.830 +2.20 -0.75", "B9 -1.831 1.830 -0.037 +2.20 -0.75", "B10 0.038 1.830 1.831 +2.20 -0.75", "B11 -1.830 -0.038 1.831 +2.20 -0.75", "B12 -1.831 0.037 -1.831 +2.20 -0.75", "B13 0.037 -1.831 -1.830 +2.20 -0.75", "B14 -1.831 -1.831 0.038 +2.20 -0.75", "B15 1.831 -1.831 -0.037 +2.20 -0.75", "B16 -0.037 -1.831 1.831 +2.20 -0.75", "B17 1.831 0.037 1.831 +2.20 -0.75"]}, "primitive_cell_Å": ["1.8049 -1.8049 0.0000", "-1.8049 0.0000 -1.8049", "1.8049 1.8049 0.0000"], "supercell_matrix": [[-3, 0, 3], [-3, 0, -3], [-3, -6, -3]], "nearest_image_Å": 10.8}, "run_times": ["r²SCAN relaxation in VASP, with core levels and a triplet's single point (216 atoms): 569 s on 16 vCPUs (AMD EPYC).", "r²SCAN relaxation of the perfect cell in VASP, with core levels (216 atoms): 154 s on 16 vCPUs (AMD EPYC).", "r²SCAN single point in VASP, and its Bader charges in critic2, 2 runs (216 atoms): 130 to 168 s each on 16 vCPUs (AMD EPYC).", "r²SCAN single points without a core hole and with each, in VASP, from a semilocal warm-up, 3 runs (216 atoms): 161 to 410 s each on 16 vCPUs (AMD EPYC).", "HSE06 single point without a core hole, in VASP, from a semilocal warm-up, 2 runs (216 atoms): 494 to 555 s each on 16 vCPUs (Intel Xeon).", "HSE06 single point with a core hole, in VASP, from a semilocal warm-up, 4 runs (216 atoms): 319 to 574 s each on 16 vCPUs (AMD EPYC, Intel Xeon).", "PBEsol single points without a core hole and with each, in VASP, from a semilocal warm-up, 3 runs (216 atoms): 101 to 204 s each on 16 vCPUs (AMD EPYC).", "PBEsol single point without a core hole, in VASP, from a semilocal warm-up (216 atoms): 150 s on 16 vCPUs (AMD EPYC)."]}